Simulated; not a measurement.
{"formula": "Ni6Zn5Ge", "space_group": "Cmmm", "property": "plasma frequency and Fermi velocity", "method": {"name": "r²SCAN", "program": "The DFT code and BoltzTraP2 26.3.1", "known_error": "In our tests on 28 metals, its plasma frequencies missed the measured ones by 13% in the median and were mostly too high, most of all in the magnets Fe and FeSn, at 1.7 and 2.6 times the measured."}, "notes": ["BoltzTraP2 interpolated the bands from 4600 irreducible k-points. The sums over the Fermi surface are at 300 K, without spin–orbit coupling. The plasma frequency is Drude's, unscreened. All electrons are taken to have one mean free path λ, which isn't calculated. Correlations that make electrons heavier are left out."], "caution": "The crystal's structure or ground state is in some doubt; see the notes after the results.", "structure": {"cell": {"a": 4.124, "b": 12.409, "c": 5.47}, "sites": [["Ni", "4k", 0, 0, 0.2585], ["Ni", "8n", 0, 0.3387, 0.2522], ["Zn", "2b", 0.5, 0, 0], ["Zn", "4i", 0, 0.1687, 0], ["Zn", "4j", 0, 0.1733, 0.5], ["Ge", "2c", 0.5, 0, 0.5]], "relaxed_in": "r²SCAN", "starting_structure": "a calculated one from the Alexandria database"}, "values": {"plasma_frequency_eV": 5.71, "rms_fermi_velocity_1e5_m_per_s": 5.23, "resistivity_times_mean_free_path_1e-16_ohm_m2": 8.81, "lowest_plasma_frequency_eV": 4.5, "highest_plasma_frequency_eV": 6.33, "resistivity_times_mean_free_path_along_best_axis_1e-16_ohm_m2": 7.23, "resistivity_times_mean_free_path_along_worst_axis_1e-16_ohm_m2": 12.7}, "ground_state": {"method": "r²SCAN", "program": "dft", "energy_above_hull_meV_per_atom": 10, "magnetic_order": "none"}, "notes_on_the_results": {"notes": ["The plasma frequency is 6.33 eV along a, 6.13 along b and 4.50 along c, with a root mean square of 5.71. On their own k-mesh, these sums have 0.53 states per eV and atom at the Fermi level.", "The resistivity times λ is 7.23 × 10⁻¹⁶ Ω m² along a, 8.11 along b and 12.7 along c, with a harmonic mean of 8.81.", "The remaining notes are on the crystal's structure and ground state.", "The crystal lies 10 meV per atom above another structure of this formula, one built by analogy with a form of Ni₆Zn₅Si, in space group Immm."]}, "run_times": {"this_property": ["r²SCAN single point with band energies, 14 runs (12 atoms, 320 k-points): from 12 s to 62 s (both of those: bands at 320 k-points) on 16 vCPUs, summing to 6.5 min.", "BoltzTraP2, band interpolation and Boltzmann transport, 4 runs (12 atoms): from 6 s (7 bands, 102 irreducible k-points) to 17 s (8 bands, 1,672 irreducible k-points) on 4 vCPUs (AMD EPYC), summing to 37 s.", "BoltzTraP2, band interpolation and Boltzmann transport (12 atoms, 8 bands, 4,600 irreducible k-points): 69 s on 32 vCPUs (Intel Xeon).", "Together these used 2.4 vCPU-hours."]}}